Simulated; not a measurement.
{"formula": "La2Ga3Ge", "space_group": "Fmmm", "property": "Bader charges", "method": {"name": "r²SCAN, with Bader's analysis of the density", "program": "our DFT code", "known_error": "In our tests on over 100 crystals, our DFT code's and VASP's mean charges of an element differed by 0.01 e in the median, and by about 0.3 e at most, in perchlorates, where our DFT code's match a calculation with all the electrons."}, "notes": ["A Bader charge is not an oxidation state: in a salt it's usually smaller, and in an alloy it also counts how the atoms share the space.", "Our own script averages the atoms' charges, and gives any maximum of the density on a bond between two like atoms of a non-metal or metalloid to those atoms.", "Electrons between the atoms, as in an electride, count as an atom's unless the density has a maximum there."], "values": {"mean_charges_e": {"La": 1.42, "Ga": -0.6, "Ge": -1.04}, "mean_basin_volumes_Å3": {"La": 24.1, "Ga": 22.4, "Ge": 25.6}}, "structure": {"cell": {"a": 8.517, "b": 8.986, "c": 14.745}, "sites": [["La", "8f", 0.25, 0.25, 0.25], ["La", "8h", 0, 0.2464, 0], ["Ga", "8i", 0, 0, 0.3344], ["Ga", "16n", 0.2477, 0, 0.417], ["Ge", "8i", 0, 0, 0.1672]], "relaxed_in": "r²SCAN", "starting_structure": "a calculated one from the Alexandria database"}, "ground_state": {"method": "r²SCAN", "program": "our DFT code", "energy_above_hull_meV_per_atom": 0, "magnetic_order": "none"}, "run_times": {"this_property": ["Our DFT code, r²SCAN single point with Bader charges (12 atoms, 360 k-points): 18 s on 16 vCPUs (AMD EPYC)."]}}